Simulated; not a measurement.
{"property": "core-level binding energies and their shifts (XPS)", "surface": "hydroxylated monoclinic HfO₂(-111), with 2.3 terminal OH and 2.3 bridging OH per nm²", "species": "SiMe3F (fluorotrimethylsilane), after a reaction on the surface. It is split into C3H9Si (bonded to the surface's O) and F (bonded to the surface's Hf). Within the adsorbate 1 Si–F bond opened.", "structure_from": "r²SCAN+rVV10 in our DFT code relaxed it, after a search with a learned potential. That search was for the whole adsorbate and met this product on the way, so other products may lie lower, and the barrier to it wasn't calculated. In that functional it lies at -1.51 eV from the clean slab and the free adsorbate.", "series": ["Core levels of the products of the adsorption of trimethylsilyl compounds, Me3SiX, on hydroxylated monoclinic HfO₂(-111), with 2.3 terminal OH and 2.3 bridging OH per nm², changing the group X", "Core levels of the products of the adsorption of SiMe3F on hydroxylated crystalline oxides, changing the oxide", "Core levels of the products of the adsorption of SiMe3F on the metals, nitrides and oxides that meet in selective deposition, changing the surface", "Core levels of the products of the adsorption of SiMe3F on monoclinic HfO₂(-111), changing how the surface is ended"], "slab": "The slab was cut from the bulk crystal, with 3 trilayers, of which the lowest is held. Water was split on it, at places that were sought with the learned potential PET-MAD and ranked in r²SCAN+rVV10. Its back has the same ending, which is held too. Here its cell has 21 H, 78 O, 36 Hf, Si, 3 C and F in all, on 1.31 nm², which makes 0.76 of the added species per nm². A terminal OH can lean over to bridge two Hf at almost no change of energy, so an adsorbate can move it. On the like face of ZrO₂ every OH is bridging.", "definition": "A binding energy is the energy that takes one electron out of that atom's core shell, with the other electrons relaxed and the nuclei held, as in the main line of an X-ray photoelectron spectrum (XPS). It counts from the clean face's vacuum level, with the substrate's own lines held where they are on the clean face, as spectra are aligned in practice. A measured spectrum counts from the sample's Fermi level, and so lies several eV lower, so it's the distances between the lines here, the substrate's included, that compare with one. A shift is this line less the other, so that a positive one is a higher binding energy. Its initial-state part is the change in the depth of the shell's Kohn–Sham level without a hole, and its final-state part is the rest, which is negative where the hole is better screened. Satellites, multiplets and vibrations are left out.", "method": "Plane-wave PAW DFT in VASP 6.6.1, in r²SCAN, HSE06 and PBEsol, all on that one structure, with a cutoff of 450 eV, real-space projectors, Gaussian smearing of 0.05 eV, the Γ point, and the Coulomb kernel cut off across the vacuum. The PAW files are H, O, Hf_sv_GW, Si_GW, C and F. Each energy is the difference of two self-consistent total energies, with and without the hole (ΔSCF). The hole is spherical and has no spin, and the rest of the core is frozen. The runs have no spin. The electron leaves the slab. Our own classical correction turns the thin slab, with a hole in every cell, into a thick solid with one hole. It treats the hole as a charge in a layered dielectric (after Komsa and Pasquarello, Phys. Rev. Lett. 110, 095505, 2013), whose permittivity is the slab's own answer to a field in r²SCAN. With a hole the bands' fillings are held, with few or no empty bands, so VASP's warnings of too few bands and of their order are expected. The energy is minimised until a step gains under 3 meV, or for at most 16 steps (twice, if those still gain over 30), in PBEsol from the ground state's orbitals, and then in each other functional from the last one's. That aims at the state which grows out of the ground state, though where the hole pulls an empty level down, electrons can drift into it. Charges are Bader's, from critic2, and count the hole's own. They're only a rough guide to a shift, since a hole makes its atom's basin swell, and the border between two atoms of one element moves easily. So a species' gain of Bader electrons overstates what the hole draws from the slab, most of all where its atom is bonded to the surface. A bond here is a distance within about 0.4 Å of the sum of two covalent radii. For H that is 0.3 Å, so a line's fragment may be named without an H that bridges to the surface.", "scale": "The calculation gives only differences, so each functional is made to match one measured line of each element, which no shift depends on: Si 2p3/2 at 107.1 eV in SiH4 gas (our estimate from the 107.3 eV that Ozaki et al., 2016 give for Si 2p, which we take for the doublet's centre); F 1s at 694.31 eV in HF gas (as given by Beach, 1985); C 1s at 290.84 eV in CH4 gas (as given by Wang and Chong, 2025); Hf 4f7/2 at 14.2 eV from the Fermi level in hafnium (as given by the X-Ray Data Booklet), with HSE06 made to match r²SCAN on HfCl4 gas instead; O 1s at 539.9 eV in H2O gas (as given by Ozaki et al., 2016). ", "known_errors": "Our lab check was on OH, water and small molecules on oxides, half of them on TiO₂. r²SCAN missed 14 measured shifts between two lines of one element in one sample by 0.30 eV on average, or 11% of their mean size (HSE06 by 0.31 eV and PBEsol by 0.29 eV), and by 1.1 at most, and had the right sign in 14 of the 14 of 0.2 eV or more. It missed 4 distances between lines of unlike elements by 0.34 eV on average, or 0.16% (HSE06 by 0.26 eV and PBEsol by 0.53 eV), and by 0.5 at most. That met our own marks. It had no case like this one, with such a species on this sort of substrate, so these values' errors may be larger. A transition metal's own line in a compound is less sure: r²SCAN missed 6 measured shifts of Ti, Cr, Fe and Co between gases by 0.45 eV on average, or 18% (HSE06 by 0.30 eV). The scale of Hf is set in a metallic crystal, and carries over to other materials less well. On such scales r²SCAN's binding energies of gases were off from measurements by -0.1 to +0.1 eV for Sn, -1.2 to -0.3 eV for Ti, -1.1 to -0.3 eV for Cr, +0.3 to +0.4 eV for Fe and +0.2 to +0.9 eV for Co (at most 0.3%), and no other element was tested. A distance between such a line and another element's has that error too, and shifts between like compounds should be surer. On the molecules by which we chose the PAW files, r²SCAN's shifts differed on average from those of all-electron PySCF, whose whole core relaxes, by 0.18 eV for Si (7%; 6 molecules; 0.11 eV in the final-state part alone), 0.03 eV for F (3%; 8 molecules; 0.01 eV in the final-state part alone), 0.05 eV for C (1%; 10 molecules; 0.03 eV in the final-state part alone), 0.04 eV for Hf (2%; 3 molecules; 0.25 eV in the final-state part alone) and 0.03 eV for O (2%; 8 molecules; 0.05 eV in the final-state part alone). In tests on a few insulators and semiconductors, a line moved by 0.03 eV on average and 0.16 at most with the holes twice as far apart, at the same coverage (21 holes, in PBEsol); by 0.03 eV on average and 0.10 at most with a thicker slab (9 holes, in PBEsol); by 0.01 eV on average and 0.08 at most with a finer k-mesh (15 holes, in PBEsol); by 0.03 eV on average and 0.13 at most with a cutoff of 600 eV and exact projectors (9 holes, in r²SCAN). Between our thin slabs of one compound, the distance of the substrate's own lines from each other varies by up to about 0.4 eV (0.7 in SrTiO₃). No shift of a surface species from a free molecule was checked against measurements, and such a one also has the error of the face's vacuum level. The lines are for this coverage, and include the field of the species in the other cells. In three PBEsol tests outside metals, a quarter of the coverage moved a line by 0.14 to 0.37 eV, or 14 to 27% of the species' change to the vacuum level. A line also depends on its structure: bonds 0.02 Å shorter moved one molecule's Hf 4f by 0.22 eV.", "substrate": {"about": "Its own lines are of a hole on one atom near the clean slab's middle, which is only 5 Å under its outermost atoms, moved by their initial-state shifts to the mean of that element's atoms there.", "binding_energy_eV": {"Hf 4f7/2": {"r²SCAN": 21.33, "HSE06": 21.31, "PBEsol": 20.97}, "O 1s": {"r²SCAN": 535.2, "HSE06": 535.2, "PBEsol": 535.35}}, "standard_deviation_of_those_atoms'_levels_in_r²SCAN_eV": {"Hf": 0.05, "O": 0.21}, "electronic_permittivity_in_the_slab's_middle_in_r²SCAN": 4.5, "change_of_the_vacuum_level_from_the_clean_face's_in_r²SCAN_eV": -0.44}, "lines": [{"line": "Si 2p3/2", "atom": "Si1", "which_is": "Si in C3H9Si, bonded to 3 C, and to O of the surface", "atoms_like_it_with_itself": 1, "bond_lengths_ang": {"C": [1.85, 1.86, 1.86], "surface O": [1.69]}, "height_over_the_clean_face's_outermost_heavy_atom_ang": 1.6, "binding_energy_eV": {"r²SCAN": 106.46, "HSE06": 106.5, "PBEsol": 106.38}, "shifts": [{"from": "free SiMe3F's Si bonded to F and 3 C", "eV": {"r²SCAN": -0.59, "HSE06": -0.59, "PBEsol": -0.64}, "initial-state_part_in_r²SCAN_eV": 0.64, "final-state_part_in_r²SCAN_eV": -1.23}], "in_r²SCAN": {"bader_charge_without_and_with_the_hole_e": [2.89, 2.19], "species'_gain_of_bader_electrons_with_the_hole": 0.24, "correction_for_the_hole's_images_already_included_eV": 2.84}}, {"line": "F 1s", "atom": "F2", "which_is": "F, bonded to Hf of the surface", "atoms_like_it_with_itself": 1, "bond_lengths_ang": {"surface Hf": [2.01]}, "hydrogen_bonds": ["accepted from O, 1.53 Å from the H"], "height_over_the_clean_face's_outermost_heavy_atom_ang": 0.4, "binding_energy_eV": {"r²SCAN": 689.25, "HSE06": 689.15, "PBEsol": 689.28}, "shifts": [{"from": "free SiMe3F's F bonded to Si", "eV": {"r²SCAN": -2.62, "HSE06": -2.63, "PBEsol": -2.56}, "initial-state_part_in_r²SCAN_eV": -0.6, "final-state_part_in_r²SCAN_eV": -2.02}], "in_r²SCAN": {"bader_charge_without_and_with_the_hole_e": [-0.75, 0.0], "species'_gain_of_bader_electrons_with_the_hole": 0.2, "correction_for_the_hole's_images_already_included_eV": 2.55}}, {"line": "C 1s", "atom": "C3", "which_is": "C in C3H9Si, bonded to 3 H and Si", "atoms_like_it_with_itself": 3, "bond_lengths_ang": {"H": [1.09, 1.09, 1.09], "Si": [1.86]}, "height_over_the_clean_face's_outermost_heavy_atom_ang": 2.4, "binding_energy_eV": {"r²SCAN": 289.8, "HSE06": 289.84, "PBEsol": 289.81}, "shifts": [{"from": "free SiMe3F's C bonded to 3 H and Si", "eV": {"r²SCAN": -0.33, "HSE06": -0.31, "PBEsol": -0.38}, "initial-state_part_in_r²SCAN_eV": 0.69, "final-state_part_in_r²SCAN_eV": -1.02}], "in_r²SCAN": {"bader_charge_without_and_with_the_hole_e": [-0.72, -1.38], "species'_gain_of_bader_electrons_with_the_hole": 0.09, "range_of_the_like_atoms'_initial-state_shifts_from_this_one_eV": [-0.29, 0.1], "correction_for_the_hole's_images_already_included_eV": 2.94}}, {"line": "Hf 4f7/2", "atom": "Hf4", "which_is": "surface Hf bonded to 6 O, and to F of the species", "atoms_like_it_with_itself": 1, "bond_lengths_ang": {"O": [2.06, 2.13, 2.16, 2.17, 2.24, 2.26], "species F": [2.01]}, "height_over_the_clean_face's_outermost_heavy_atom_ang": -1.5, "binding_energy_eV": {"r²SCAN": 21.45, "HSE06": 21.44, "PBEsol": 21.09}, "shifts": [{"from": "the substrate's own line", "eV": {"r²SCAN": 0.12, "HSE06": 0.13, "PBEsol": 0.12}, "initial-state_part_in_r²SCAN_eV": -0.1, "final-state_part_in_r²SCAN_eV": 0.22}], "in_r²SCAN": {"bader_charge_without_and_with_the_hole_e": [2.71, 2.87], "correction_for_the_hole's_images_already_included_eV": 2.35}}, {"line": "O 1s", "atom": "O5", "which_is": "surface O bonded to H and Hf, and to Si of the species", "atoms_like_it_with_itself": 1, "bond_lengths_ang": {"H": [1.01], "Hf": [2.25], "species Si": [1.69]}, "hydrogen_bonds": ["donated to F, 1.53 Å from the H"], "height_over_the_clean_face's_outermost_heavy_atom_ang": 0.2, "binding_energy_eV": {"r²SCAN": 537.7, "HSE06": 537.67, "PBEsol": 537.64}, "shifts": [{"from": "the substrate's own line", "eV": {"r²SCAN": 2.5, "HSE06": 2.48, "PBEsol": 2.3}, "initial-state_part_in_r²SCAN_eV": 1.25, "final-state_part_in_r²SCAN_eV": 1.25}], "in_r²SCAN": {"bader_charge_without_and_with_the_hole_e": [-1.52, -0.92], "correction_for_the_hole's_images_already_included_eV": 2.64}}], "agreement_of_the_functionals": {"shifts_whose_sign_they_agree_on": 5, "shifts_whose_sign_they_disagree_on": 0, "their_mean_span": "0.08 eV, or 6% of the shifts' mean size"}, "clean_face's_top_atoms'_binding_energies_in_r²SCAN_eV": ["O bonded to H and Hf, 0.0 Å deep: 535.96", "Hf bonded to 7 O, 1.9 Å deep: 21.28", "Hf bonded to 7 O, 2.2 Å deep: 21.59", "O bonded to H and 2 Hf, 0.6 Å deep: 536.22", "O bonded to 3 Hf, 1.3 Å deep: 534.75", "O bonded to 3 Hf, 1.2 Å deep: 535.15", "Hf bonded to 6 O, 1.9 Å deep: 21.52", "O bonded to 4 Hf, 2.8 Å deep: 535.51", "O bonded to 3 Hf, 2.0 Å deep: 534.75", "O bonded to 3 Hf, 1.7 Å deep: 535.11", "O bonded to 3 Hf, 3.2 Å deep: 535.19"], "structure": {"about": "In Å, with z along the outward normal. The atoms with lines are numbered, and the rest of the species and the slab's nearest atoms follow.", "cell_ang": [[11.87, 0.0, 0.0], [-4.945, 11.033, 0.0], [0.0, 0.0, 25.0]], "atoms": ["Si1 0.00 0.00 0.00", "F2 3.17 0.86 -1.20", "C3 -0.40 -1.64 0.78", "Hf4 3.85 1.04 -3.09", "O5 0.95 -0.30 -1.37", "C 1.03 1.08 1.10", "H 1.98 0.60 1.36", "H 0.50 1.31 2.03", "H 1.27 2.01 0.60", "C -1.57 0.87 -0.48", "H -1.36 1.76 -1.09", "H -2.28 0.20 -0.97", "H -2.09 1.22 0.42", "H -1.10 -2.23 0.19", "H -0.87 -1.48 1.76", "H 0.50 -2.24 0.94", "H 1.89 0.02 -1.22", "O 5.11 2.61 -3.50", "O 4.84 0.05 -4.69", "O 5.66 0.22 -2.23", "O 2.11 1.09 -4.37", "H -0.20 -2.96 -1.65", "O 2.77 2.98 -2.78", "Hf 0.89 -0.51 -3.61", "O 2.87 -1.00 -3.05", "O 8.40 -0.84 -2.78", "O -2.66 2.78 -2.94", "Hf -2.24 0.75 -3.47", "H 6.14 0.94 -1.76", "O -0.23 1.33 -3.45", "O -0.07 3.89 -2.21", "O -0.74 -3.55 -2.19", "O -1.06 -1.07 -3.26", "H -4.14 2.56 -1.06", "Hf 6.57 -0.79 -3.82", "Hf 4.02 4.44 -3.52", "H 0.46 4.64 -1.81", "Hf 1.01 2.92 -3.83"]}, "run_times": ["the ground state of a slab in VASP, in PBEsol and then r²SCAN and then HSE06, with its answer to a field (140 atoms): 4,100 s on 16 vCPUs (Intel Xeon).", "a core hole of a slab in VASP, in PBEsol and then r²SCAN and then HSE06, 5 runs (140 atoms): 2,356 to 3,741 s each on 16 vCPUs (AMD EPYC, Intel Xeon)."]}